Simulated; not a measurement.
{"formula": "Na4Np3ZrS8", "space_group": "R-3m", "property": "magnetic ground state among collinear orders", "method": {"name": "r²SCAN", "program": "dft", "known_error": "On compounds of Ce, Yb and the actinides in our tests, it told rightly whether a magnet has a net moment or is an antiferromagnet in 29 of 41, and gave moments to 30 of 43 that have no magnetic order."}, "notes": ["The moments are spins alone, and a site's is that within a sphere whose radius is about 0.4 of its atom's shortest bond.", "A label such as S1 counts that element's sites, in the structure's order.", "The values with spin–orbit coupling rest on a further run, with no atom moved and the spins started along c. All the others leave it out. A small change in an actinide's spin doesn't show that the coupling matters little.", "A partly filled 5f shell has several states in r²SCAN, and a calculation can end in one that is up to 0.1 eV per atom above the lowest, with another gap and another ranking of the magnetic orders. In our tests, r²SCAN's volumes for metals with moments on uranium, plutonium or americium ran from 6% too small to 15% too large.", "The moments on neptunium are the spins alone, without the orbital moment, which opposes the spin and is usually as large or larger. The real moments on neptunium, and their order, may be quite different, and in many such metals they vanish.", "DFT can miss strong correlation in the 5f bands of neptunium, so the real states at the Fermi level may be quite different.", "r²SCAN can give a metal moments that are too large, or that the real one lacks, and can choose the wrong order."], "caution": "Some of these results are doubtful; see the notes after them.", "values": {"magnetic_order": "antiferromagnetic", "kind_of_order_is_decided_in_this_method": false, "net_moment_μB_per_formula_unit": 0.0, "site_moments_μB": {"Np": [3.64, -3.64], "Zr": [0.39, -0.39], "S1": [0.04, -0.04]}, "with_spin_orbit": {"sizes_of_spin_moments_μB": {"Np": 3.48, "Zr": 0.41}}, "without_it_on_the_same_k_points": {"sizes_of_spin_moments_μB": {"Np": 3.64, "Zr": 0.39}}, "list_of_orders": [{"order": "parallel spins", "energy_meV_per_magnetic_atom": 0}, {"order": "the ground state's order (spins opposed in none of the Np–Np pairs at 3.99 Å and all at 7.03 Å)", "energy_meV_per_magnetic_atom": 1.2}, {"order": "spins opposed in 1/3 of the Np–Np pairs at 3.99 Å and 1/3 at 7.03 Å (0.2 μB on Zr)", "energy_meV_per_magnetic_atom": 22}, {"order": "spins opposed in 1/3 of the Np–Np pairs at 3.99 Å and 1/6 at 7.03 Å (0.2 μB on Zr)", "energy_meV_per_magnetic_atom": 23}]}, "structure": {"cell": {"a": 7.99, "c": 19.908}, "sites": [["Na", "3a", 0, 0, 0], ["Na", "9e", 0.5, 0, 0], ["Np", "9d", 0.5, 0, 0.5], ["Zr", "3b", 0, 0, 0.5], ["S", "6c", 0, 0, 0.2457], ["S", "18h", 0.158, 0.842, 0.5762]], "relaxed_in": "r²SCAN", "starting_structure": "a calculated one from the Alexandria database"}, "ground_state": {"method": "r²SCAN", "program": "dft", "energy_above_hull_meV_per_atom": 23}, "notes_on_the_results": {"notes": ["By their coarse meshes of k-points, the list's energies can be several meV off.", "The magnetic order is undecided, since the lowest states are too close to rank with confidence. One of them has a net moment of 13.0 μB per formula unit, and the values are for another. Spins are parallel out to 6.92 Å, and opposed in all of the Np–Np pairs at 7.03 Å and in all of the Np–Zr pairs at 7.03 Å. The spins form alternating (001) layers, 6.6 Å apart.", "This is the lowest state found from ten collinear starts. The list's distances and energies, per Np or Zr atom, are from rougher runs with fewer k-points, on the structure relaxed from parallel spins. With the full k-points, and relaxed only where that promised a gain, this state lies 1.6 meV per Np or Zr atom below parallel spins. Relaxing this order promised next to no gain, so its structure is the one to which the parallel start relaxed. The list leaves out further states, from +28 up.", "The Zr ions lie on a symmetry axis and, by a rough count from the net moment, may have their d level partly filled, and no run started from a Jahn–Teller distortion that alternates from ion to ion. So r²SCAN could have missed a gap that needs such a distortion, or an order of the orbitals or charges."]}}